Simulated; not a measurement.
{"formula": "Hf6ZnSn2", "space_group": "P-62m", "property": "optical response and colour of a metal", "method": {"name": "r²SCAN", "program": "dft", "known_error": "In our tests on 21 metals, its reflectance near 633 nm missed the measured one by 4 percentage points in the median, but by 19 to 28 in copper, TiN and AuAl₂, and in an earlier test by 38 in VN."}, "notes": ["The spectrum is that of independent particles, without local fields or spin–orbit coupling. The free electrons' damping isn't calculated, but taken as 0.1 eV. The transitions between bands are smeared by 0.1 eV, and their lifetimes, which would smooth peaks and dips, are left out.", "A reflectance is a flat surface's at normal incidence, and the colour is that of its mirror reflection in daylight. They and ε are means over polarisations. The film is free-standing and has that mean ε, and the sunlight is AM1.5G. The sphere is far smaller than the wavelength, and a value for a range is a mean over photon energy.", "The lowest plasmon is taken as the first energy at which ε₁ rises through zero with an ε₂ under 2, or under 5 if that zero is sharp. The strongest peak of energy loss can lie far higher. Over 8 eV ε₁ often grazes zero, so the plasmon can be many eV wide, and another zero could have counted. Its energy hasn't been tested against measurement."], "values": {"unscreened_plasma_energy_of_free_electrons_eV": 3.15, "least_unscreened_plasma_energy_over_polarisations_eV": 1.91, "polarisation_of_plasmon_and_onset": "along c", "lowest_plasmon_eV": 16.25, "interband_onset_eV": null, "reflectance_percent": {"450 nm": 47, "550 nm": 56, "633 nm": 55, "650 nm": 55}, "permittivity_at_633_nm": {"ε1": 2.4, "ε2": 24}, "interband_ε2": {"0.5 eV": 42, "0.75 eV": 26, "1 eV": 20, "1.25 eV": 19, "1.5 eV": 21, "2 eV": 23, "3 eV": 10, "5 eV": 10}, "colour_CIELAB": {"L*": 78, "a*": -3, "b*": 8, "C*": 9}, "sunlight_absorbed_by_an_opaque_piece_percent": 47, "daylight_through_a_10_nm_film_percent": 23, "width_of_hyperbolic_range_eV": 0.0, "absorption_of_a_small_sphere_in_water_um2_per_um3": {"400 to 700 nm": 16, "700 to 1350 nm": 5.1}, "mean_interband_ε2_from_800_to_2500_nm": 24}, "structure": {"cell": {"a": 7.669, "c": 3.75}, "sites": [["Hf", "3f", 0.3969, 0, 0], ["Hf", "3g", 0.7535, 0, 0.5], ["Zn", "1a", 0, 0, 0], ["Sn", "2d", "1/3", "2/3", 0.5]], "relaxed_in": "r²SCAN", "starting_structure": "a calculated one from the Alexandria database"}, "ground_state": {"method": "r²SCAN", "program": "dft", "energy_above_hull_meV_per_atom": 0, "magnetic_order": "none"}, "notes_on_the_results": {"notes": ["The free electrons' plasma energy is 3.15 eV (1.9 across c and 4.7 along c). The plasmon is given for light polarised along c, where the crystal conducts best. That polarisation's ε₁ first rises through zero at 1.09 eV, but with an ε₂ of 12 that is too damped to count as a plasmon. The lowest zero that is sharp, or has little loss, is the plasmon at 16.25 eV.", "Up to 8 eV, the mean ε₂ of the transitions between bands has local peaks of 26 at 1.8 eV and 13 at 3.6 eV. For light polarised along c, the ε₂ of the transitions between bands is already over 1 at 0.3 eV, the lowest energy that is looked at, so no onset is given. A clear window, in which it stays under 1 just above the plasmon, is looked for only where the plasmon lies under 5 eV.", "The absorption of a small sphere of it in water has no strong, clear peak between 0.5 and 5 eV, but rises to 48 μm² per μm³ by 5 eV. The sphere's plasmon needs ε₁ near −3.5 and a small ε₂.", "From 0.45 eV to 1.08 eV, ε₁ is negative for one polarisation and positive for another, and that is the widest of several such stretches. But to count as hyperbolic it has to be larger in size than ε₂ in both, and no such range is 0.05 eV wide. Within that stretch it comes nearest at 0.88 eV, where ε is 6.5 + 30i across c and −10 + 14i along c."]}, "run_times": {"this_property": ["r²SCAN single point with independent-particle optics (9 atoms, 432 k-points, 185 bands, k·p interpolation between the k-points): 2.1 min on 4 vCPUs (AMD EPYC)."]}}